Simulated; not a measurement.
{"material": "amorphous Ge₃₉Sb₂₈Se₃₃", "family": "selector and phase-change alloys", "design": {"base": "Ge", "second": "Sb", "second_percent": 28, "third": "Se", "third_percent": 33, "fourth": null, "fourth_percent": 0}, "nominal_atomic_percent": {"Ge": 39.0, "Sb": 28.0, "Se": 33.0}, "method": "One cell of this glass, which learned potentials quenched from the melt and DFT then relaxed. One cell's values scatter about the glass's. The melts were cooled under a load, which was chosen to bring six trial glasses near their measured densities. So fast a quench leaves more disorder than a real glass has, and the composition may really crystallise or unmix. VASP then calculated the cells in r²SCAN+rVV10 at one k-point, without spin. A cell counts as relaxed if no force is over 0.15 eV/Å. A learned potential proposes how the ions follow a strain or a field, and directions in which it slides are pinned. That can leave one cell's modulus a fifth too high. The moduli are Voigt's averages, an upper bound. Neighbours are counted within 0.4 Å of the sum of their covalent radii but not across four-membered rings, and their means are over the atoms. The mean bond length averages each kind of bond's median. The formation energy is from the elements' crystals and molecules, whose runs had their own cutoff and k-meshes, with no correction. The electrons' responses are plain r²SCAN's. The spectrum is of independent electrons on a finer mesh, with the empty bands raised by HSE06's shift. Tauc's line is fitted where α is 100,000 to 400,000 per cm. The index is at 1550 nm, from that spectrum alone. The index leaves out the defects' absorption, below the Tauc gap or under 0.25 eV in r²SCAN. A nearly gapless cell's index can be a fifth from the others'.", "check_against_measurements": {"summary": "Against measurements on chalcogenide films and glasses, this method's mean error, and its root-mean-square error in a change, were: density 3% low and 4% (32 cases, and 1 with no value); Young's modulus 14% low and 20% (32 cases); index 7% high and 11% (18 cases); dielectric constant κ 4% high and 24% (8 cases, and 2 with no value); Tauc gap 22% low and 29% (27 cases). Over amorphous materials of all sorts, they were 1% high and 2% for 50 bond lengths, and 1% high and 13% for 53 coordination numbers. Between like materials the Tauc gap did no better than predicting no change. There were too few cases to judge dielectric constant κ. No formation energy or thermal conductivity was compared.", "properties": {"density": {"bar": "met", "least_change_taken_as_resolved": "10%"}, "Young's modulus": {"bar": "missed, with an error in a change of 20%, against a bar of 13% and 44% for predicting no change", "least_change_taken_as_resolved": "22%"}, "refractive index": {"bar": "missed, with an error in a change of 11%, against a bar of 3.5% and 22% for predicting no change", "least_change_taken_as_resolved": "13%"}, "mean bond length": {"bar": "missed, with an error in a change of 2.7% among films, against a bar of 2% and 22% for predicting no change", "least_change_taken_as_resolved": "4%"}, "mean coordination number": {"bar": "missed, with an error in a change of 13% (15% among films), against a bar of 10% and 69% for predicting no change", "least_change_taken_as_resolved": "17%"}}, "failed": {"Tauc gap, between like materials": "an error in a change of 29%, against a bar of 9% and 24% for predicting no change"}}, "atoms_in_the_cell": {"Ge": 39, "Sb": 28, "Se": 33}, "density_g_per_cm3": 5.255, "youngs_modulus_gpa": 35.537, "mean_coordination": 3.12, "mean_bond_length_angstrom": 2.577, "formation_energy_ev_per_atom": -0.012, "refractive_index": 4.442, "bulk_modulus_gpa": 26.168, "shear_modulus_gpa": 13.951, "hse06_gap_between_levels_at_gamma_ev": 0.543, "failures": ["It gave no response to a field. Its gap in r²SCAN is under 0.25 eV, which is too narrow for a finite field."], "structure_from_the_learned_potential": {"cubic_cell_side_angstrom": 14.042, "positions_angstrom": {"Ge": [[4.509, 7.709, 13.298], [10.337, 4.701, 7.216], [6.836, 5.485, 5.119], [9.744, 2.801, 3.834], [11.96, 4.787, 10.777], [6.61, 2.06, 12.766], [0.827, 10.072, 8.341], [0.747, 2.86, 0.163], [9.31, 9.546, 3.224], [10.148, 2.355, 6.26], [1.093, 6.453, 12.761], [13.345, 0.494, 7.81], [11.167, 1.502, 2.219], [13.275, 12.161, 10.639], [11.985, 8.871, 5.965], [10.904, 13.064, 2.452], [4.366, 2.334, 5.453], [9.56, 8.522, 5.464], [8.099, 0.632, 9.168], [10.66, 0.003, 12.615], [2.647, 6.743, 9.614], [12.836, 4.83, 7.221], [13.556, 7.209, 7.047], [2.344, 2.471, 6.823], [1.645, 7.815, 5.784], [12.738, 9.75, 3.737], [4.399, 13.94, 5.043], [6.028, 3.707, 8.997], [7.619, 9.663, 14.025], [10.145, 9.685, 11.006], [9.917, 13.39, 10.299], [5.791, 0.095, 9.906], [12.022, 5.609, 0.149], [13.698, 1.719, 2.145], [5.866, 12.722, 6.657], [12.816, 12.311, 3.856], [9.241, 6.081, 5.398], [3.329, 5.952, 5.51], [11.879, 12.805, 8.783]], "Sb": [[8.977, 6.114, 9.269], [1.65, 5.223, 1.034], [3.364, 0.82, 1.458], [10.047, 2.393, 13.961], [6.65, 3.191, 6.449], [8.67, 12.138, 3.587], [7.165, 2.202, 3.23], [3.563, 4.025, 3.562], [12.935, 11.208, 6.868], [12.267, 0.782, 5.466], [0.474, 2.415, 4.688], [13.291, 0.274, 12.198], [8.164, 9.901, 7.276], [2.323, 2.056, 12.129], [2.485, 9.781, 1.612], [1.908, 13.999, 7.832], [13.746, 2.858, 8.946], [6.171, 4.837, 2.587], [5.195, 13.007, 2.681], [10.665, 11.844, 0.087], [8.127, 0.27, 6.545], [4.388, 3.307, 13.778], [0.81, 13.324, 2.318], [9.843, 12.046, 6.233], [5.97, 5.586, 12.608], [9.4, 5.453, 0.659], [5.629, 6.2, 9.884], [3.044, 13.405, 13.076]], "Se": [[1.486, 11.444, 10.188], [13.355, 5.7, 2.053], [8.049, 11.939, 0.331], [7.742, 1.229, 0.828], [2.774, 9.521, 7.037], [6.165, 10.574, 5.696], [12.646, 3.522, 13.051], [5.373, 7.142, 5.983], [0.89, 8.567, 3.488], [11.348, 2.55, 9.833], [2.081, 13.32, 5.333], [2.457, 8.355, 12.139], [10.197, 5.151, 3.307], [5.537, 9.831, 12.866], [11.29, 8.906, 2.005], [4.025, 7.684, 1.603], [10.521, 8.26, 9.116], [4.375, 2.03, 9.535], [1.592, 4.997, 10.96], [3.802, 10.907, 3.454], [7.472, 8.511, 2.077], [9.688, 5.241, 11.658], [8.153, 2.898, 9.846], [12.876, 7.254, 12.688], [4.947, 12.207, 8.842], [2.54, 4.867, 7.557], [13.517, 4.734, 4.935], [12.379, 10.22, 11.692], [0.125, 12.535, 13.946], [0.083, 7.967, 9.255], [9.206, 8.372, 12.781], [8.585, 11.396, 10.496], [5.714, 13.768, 12.285]]}}, "structure_relaxed_by_dft": {"cubic_cell_side_angstrom": 14.088, "positions_angstrom": {"Ge": [[4.491, 7.766, 13.412], [10.506, 4.714, 7.286], [6.946, 5.42, 5.183], [9.825, 2.794, 3.846], [12.06, 4.803, 10.708], [6.673, 2.118, 12.797], [0.814, 10.042, 8.539], [0.664, 2.885, 0.044], [9.33, 9.584, 3.262], [10.064, 2.408, 6.356], [1.171, 6.463, 12.721], [13.391, 0.448, 7.755], [11.148, 1.525, 2.08], [13.285, 12.221, 10.682], [12.003, 8.927, 6.044], [10.966, 13.128, 2.408], [4.163, 2.332, 5.591], [9.579, 8.539, 5.494], [8.141, 0.59, 9.161], [10.661, 14.073, 12.671], [2.85, 6.784, 9.511], [12.956, 4.83, 7.172], [13.655, 7.237, 7.03], [2.045, 2.331, 6.919], [1.723, 7.94, 5.835], [12.76, 9.908, 3.848], [4.323, 13.973, 5.012], [6.074, 3.667, 9.109], [7.638, 9.701, 0.052], [10.072, 9.728, 11.055], [9.937, 13.395, 10.353], [5.833, 0.053, 9.936], [12.1, 5.723, 0.165], [13.698, 1.724, 2.03], [5.792, 12.768, 6.656], [12.927, 12.502, 3.831], [9.347, 6.074, 5.452], [3.476, 6.152, 5.591], [11.91, 12.852, 8.8]], "Sb": [[9.036, 6.165, 9.165], [1.711, 5.188, 0.939], [3.45, 0.847, 1.504], [9.969, 2.423, 13.898], [6.531, 3.16, 6.53], [8.726, 12.195, 3.553], [7.188, 2.167, 3.247], [3.556, 4.153, 3.697], [13.034, 11.197, 7.01], [12.173, 0.714, 5.474], [0.369, 2.272, 4.617], [13.334, 0.219, 12.338], [8.127, 9.932, 7.284], [2.351, 2.113, 12.103], [2.423, 9.764, 1.574], [1.891, 13.806, 7.727], [13.967, 2.857, 8.785], [6.187, 4.822, 2.67], [5.21, 12.951, 2.66], [10.711, 11.846, 0.075], [8.036, 0.23, 6.529], [4.417, 3.378, 13.739], [0.849, 13.408, 2.193], [9.836, 12.087, 6.275], [5.995, 5.655, 12.723], [9.495, 5.639, 0.827], [5.629, 6.172, 9.973], [3.11, 13.545, 13.112]], "Se": [[1.422, 11.351, 10.448], [13.535, 5.82, 2.009], [8.093, 11.984, 0.353], [7.745, 1.189, 0.856], [2.802, 9.562, 7.247], [6.159, 10.636, 5.647], [12.594, 3.638, 13.052], [5.593, 7.197, 6.037], [0.865, 8.743, 3.552], [11.588, 2.466, 9.934], [2.041, 13.148, 5.214], [2.453, 8.465, 12.331], [10.352, 5.165, 3.334], [5.536, 9.888, 13.016], [11.35, 8.883, 2.144], [3.967, 7.663, 1.676], [10.498, 8.371, 9.111], [4.389, 1.951, 9.5], [1.699, 5.043, 10.891], [3.649, 10.996, 3.424], [7.408, 8.624, 2.192], [9.746, 5.336, 11.511], [8.27, 2.876, 9.807], [13.005, 7.299, 12.705], [5.0, 12.187, 8.889], [2.727, 5.085, 7.601], [13.569, 4.659, 4.872], [12.325, 10.262, 11.662], [0.08, 12.403, 13.988], [0.018, 7.903, 9.269], [9.221, 8.395, 12.875], [8.533, 11.433, 10.547], [5.744, 13.855, 12.348]]}}, "run_times": ["melt and quench on a learned NEP in LAMMPS, and an anneal on PET-MAD-S 1.6, 6 runs (100 atoms): 1,299 to 1,383 s each on 4 vCPUs (AMD EPYC).", "r²SCAN+rVV10 relaxation in VASP, 6 runs (100 atoms): 438 to 1,262 s each on 16 vCPUs (AMD EPYC).", "r²SCAN response to a field in VASP, with no result, 2 runs: 84 to 92 s each on 16 vCPUs (AMD EPYC).", "r²SCAN+rVV10 elastic constants in VASP, 6 runs (100 atoms): 588 to 1,357 s each on 16 vCPUs (AMD EPYC).", "HSE06 levels in VASP, 4 runs (100 atoms): 154 to 244 s each on 16 vCPUs (AMD EPYC).", "r²SCAN optical spectrum in VASP, 4 runs (100 atoms): 397 to 564 s each on 16 vCPUs (AMD EPYC).", "r²SCAN response to a field in VASP, 2 runs (100 atoms): 2,522 to 3,357 s each on 16 vCPUs (AMD EPYC).", "r²SCAN+rVV10 force constants in VASP, 2 runs (100 atoms): 683 to 711 s each on 16 vCPUs (AMD EPYC)."]}